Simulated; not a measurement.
{"series": "A molecule breaks one of a surface atom's bonds (the etchant: H₂O; the surface: Si₀.₅Ge₀.₅(100)-(2×1), with one H on each dimer atom; the site: 1; the bond: to *Ge (a back bond); the atom's end groups: (OH); the atom's bonds to the solid: 3)", "what_changes": "the proton's relay", "about": "These values are gathered from the members' own records, and the series may have further members that aren't given here. A pair of members is compared in the methods that have both. The methods disagree on it if two put it in opposite orders, each by more than any stated margin, and it's otherwise too close to tell if one is within that margin. Signs are counted likewise. A percentage is null where the mean size is within the margin. Agreement between methods doesn't show that they're right.", "quantities": [{"quantity": "the barrier from the lowest earlier minimum on the surface to the saddle, in eV", "methods_and_checks": ["Plane-wave PAW DFT on slabs in VASP 6.6.1, with no zero-point terms. A learned potential proposed the structures, r²SCAN+rVV10 converged them, and any other method is a single point on those. Where 17 saddles from the same search were set against experiments, mostly for small molecules on silicon and metals, r²SCAN+rVV10's energy from the gas was off by 0.38 eV on average (70% of their mean size), and too low in 16. Against seven measured activation energies of eliminations from silanes, halodisilanes and germanes in the gas, r²SCAN+rVV10 with zero-point terms was off by 0.18 eV on average (8%), and missed our mark on the changes between like reactions (0.28 eV off, or about 100% of their mean size). On those molecules ωB97M-V (7%) and CCSD(T) (5%) met our marks. The highest step of one atom's removal didn't predict the measured activation energies of eight whole etches of Si and SiO₂, and missed our mark. Three of those, all by halogens or their atoms, had a stage for which no path to a stable product was found, and the other five were off by 0.8 eV on average (about 80%). These checks, and any counts of repeated searches, are from calculations in our DFT code, another code. The quickest 26 of 28 steps that were searched afresh in both codes had the same sort of outcome, though in one a search found only a part of the path. Their r²SCAN+rVV10 barriers and other energies differed by a mean 0.018 eV (under 2%), and by at most 0.05 eV but for two reaction energies (0.13 and 0.28 eV), whose searches probably found different products. The other 2 weren't compared. RPBE has no dispersion term, so can put a state that dispersion binds, as it does a large adsorbed molecule, far too high. The methods' agreement is therefore also counted without it. A value “on a cluster” is a hybrid's on the slab, corrected to the named method on a cluster that is cut from it, and so isn't independent of that hybrid's."], "members": [{"member": "H₂O", "note": "Its own record lists a doubt.", "r²SCAN+rVV10": 1.86, "HSE06-D3(BJ)": 2.04, "rev-vdW-DF2": 1.74, "RPBE": 1.88, "ωB97M-V on a cluster": 2.16}, {"member": "none", "note": "Its own record lists a doubt.", "r²SCAN+rVV10": 1.61, "HSE06-D3(BJ)": 1.76, "rev-vdW-DF2": 1.55, "RPBE": 1.61, "ωB97M-V on a cluster": 1.8}], "agreement": {"margin": 0.03, "all methods but RPBE and ωB97M-V on a cluster": {"on_each_member's_sign": {"agree": 2, "disagree": 0}, "on_each_pair's_order": {"agree": 1, "disagree": 0}}, "all methods": {"on_each_member's_sign": {"agree": 2, "disagree": 0}, "on_each_pair's_order": {"agree": 1, "disagree": 0}}, "HSE06-D3(BJ) against r²SCAN+rVV10": {"on_each_member's_sign": {"agree": 2, "disagree": 0}, "on_each_pair's_order": {"agree": 1, "disagree": 0}, "mean_difference": 0.165, "mean_absolute_difference_as_percent_of_the_mean_size": 9.5, "mean_absolute_difference_in_changes_between_members_as_percent_of_their_mean_size": 12.0}, "rev-vdW-DF2 against r²SCAN+rVV10": {"on_each_member's_sign": {"agree": 2, "disagree": 0}, "on_each_pair's_order": {"agree": 1, "disagree": 0}, "mean_difference": -0.09, "mean_absolute_difference_as_percent_of_the_mean_size": 5.2, "mean_absolute_difference_in_changes_between_members_as_percent_of_their_mean_size": 24.0}, "RPBE against r²SCAN+rVV10": {"on_each_member's_sign": {"agree": 2, "disagree": 0}, "on_each_pair's_order": {"agree": 1, "disagree": 0}, "mean_difference": 0.01, "mean_absolute_difference_as_percent_of_the_mean_size": 0.6, "mean_absolute_difference_in_changes_between_members_as_percent_of_their_mean_size": 8.0}, "ωB97M-V on a cluster against r²SCAN+rVV10": {"on_each_member's_sign": {"agree": 2, "disagree": 0}, "on_each_pair's_order": {"agree": 1, "disagree": 0}, "mean_difference": 0.245, "mean_absolute_difference_as_percent_of_the_mean_size": 14.1, "mean_absolute_difference_in_changes_between_members_as_percent_of_their_mean_size": 44.0}}}, {"quantity": "the largest rise on the whole way from the reactants to the products, any desorption included, in eV", "methods_and_checks": ["Plane-wave PAW DFT on slabs in VASP 6.6.1, with no zero-point terms. A learned potential proposed the structures, r²SCAN+rVV10 converged them, and any other method is a single point on those. Where 17 saddles from the same search were set against experiments, mostly for small molecules on silicon and metals, r²SCAN+rVV10's energy from the gas was off by 0.38 eV on average (70% of their mean size), and too low in 16. Against seven measured activation energies of eliminations from silanes, halodisilanes and germanes in the gas, r²SCAN+rVV10 with zero-point terms was off by 0.18 eV on average (8%), and missed our mark on the changes between like reactions (0.28 eV off, or about 100% of their mean size). On those molecules ωB97M-V (7%) and CCSD(T) (5%) met our marks. The highest step of one atom's removal didn't predict the measured activation energies of eight whole etches of Si and SiO₂, and missed our mark. Three of those, all by halogens or their atoms, had a stage for which no path to a stable product was found, and the other five were off by 0.8 eV on average (about 80%). These checks, and any counts of repeated searches, are from calculations in our DFT code, another code. The quickest 26 of 28 steps that were searched afresh in both codes had the same sort of outcome, though in one a search found only a part of the path. Their r²SCAN+rVV10 barriers and other energies differed by a mean 0.018 eV (under 2%), and by at most 0.05 eV but for two reaction energies (0.13 and 0.28 eV), whose searches probably found different products. The other 2 weren't compared. RPBE has no dispersion term, so can put a state that dispersion binds, as it does a large adsorbed molecule, far too high. The methods' agreement is therefore also counted without it. A value “on a cluster” is a hybrid's on the slab, corrected to the named method on a cluster that is cut from it, and so isn't independent of that hybrid's."], "members": [{"member": "H₂O", "note": "Its own record lists a doubt.", "r²SCAN+rVV10": 1.86, "HSE06-D3(BJ)": 2.04, "rev-vdW-DF2": 1.74, "RPBE": 1.88, "ωB97M-V on a cluster": 2.16}, {"member": "none", "note": "Its own record lists a doubt.", "r²SCAN+rVV10": 1.61, "HSE06-D3(BJ)": 1.76, "rev-vdW-DF2": 1.55, "RPBE": 1.61, "ωB97M-V on a cluster": 1.8}], "agreement": {"margin": 0.03, "all methods but RPBE and ωB97M-V on a cluster": {"on_each_member's_sign": {"agree": 2, "disagree": 0}, "on_each_pair's_order": {"agree": 1, "disagree": 0}}, "all methods": {"on_each_member's_sign": {"agree": 2, "disagree": 0}, "on_each_pair's_order": {"agree": 1, "disagree": 0}}, "HSE06-D3(BJ) against r²SCAN+rVV10": {"on_each_member's_sign": {"agree": 2, "disagree": 0}, "on_each_pair's_order": {"agree": 1, "disagree": 0}, "mean_difference": 0.165, "mean_absolute_difference_as_percent_of_the_mean_size": 9.5, "mean_absolute_difference_in_changes_between_members_as_percent_of_their_mean_size": 12.0}, "rev-vdW-DF2 against r²SCAN+rVV10": {"on_each_member's_sign": {"agree": 2, "disagree": 0}, "on_each_pair's_order": {"agree": 1, "disagree": 0}, "mean_difference": -0.09, "mean_absolute_difference_as_percent_of_the_mean_size": 5.2, "mean_absolute_difference_in_changes_between_members_as_percent_of_their_mean_size": 24.0}, "RPBE against r²SCAN+rVV10": {"on_each_member's_sign": {"agree": 2, "disagree": 0}, "on_each_pair's_order": {"agree": 1, "disagree": 0}, "mean_difference": 0.01, "mean_absolute_difference_as_percent_of_the_mean_size": 0.6, "mean_absolute_difference_in_changes_between_members_as_percent_of_their_mean_size": 8.0}, "ωB97M-V on a cluster against r²SCAN+rVV10": {"on_each_member's_sign": {"agree": 2, "disagree": 0}, "on_each_pair's_order": {"agree": 1, "disagree": 0}, "mean_difference": 0.245, "mean_absolute_difference_as_percent_of_the_mean_size": 14.1, "mean_absolute_difference_in_changes_between_members_as_percent_of_their_mean_size": 44.0}}}, {"quantity": "the saddle's energy from the gas, in eV", "methods_and_checks": ["Plane-wave PAW DFT on slabs in VASP 6.6.1, with no zero-point terms. A learned potential proposed the structures, r²SCAN+rVV10 converged them, and any other method is a single point on those. Where 17 saddles from the same search were set against experiments, mostly for small molecules on silicon and metals, r²SCAN+rVV10's energy from the gas was off by 0.38 eV on average (70% of their mean size), and too low in 16. Against seven measured activation energies of eliminations from silanes, halodisilanes and germanes in the gas, r²SCAN+rVV10 with zero-point terms was off by 0.18 eV on average (8%), and missed our mark on the changes between like reactions (0.28 eV off, or about 100% of their mean size). On those molecules ωB97M-V (7%) and CCSD(T) (5%) met our marks. The highest step of one atom's removal didn't predict the measured activation energies of eight whole etches of Si and SiO₂, and missed our mark. Three of those, all by halogens or their atoms, had a stage for which no path to a stable product was found, and the other five were off by 0.8 eV on average (about 80%). These checks, and any counts of repeated searches, are from calculations in our DFT code, another code. The quickest 26 of 28 steps that were searched afresh in both codes had the same sort of outcome, though in one a search found only a part of the path. Their r²SCAN+rVV10 barriers and other energies differed by a mean 0.018 eV (under 2%), and by at most 0.05 eV but for two reaction energies (0.13 and 0.28 eV), whose searches probably found different products. The other 2 weren't compared. RPBE has no dispersion term, so can put a state that dispersion binds, as it does a large adsorbed molecule, far too high. The methods' agreement is therefore also counted without it. A value “on a cluster” is a hybrid's on the slab, corrected to the named method on a cluster that is cut from it, and so isn't independent of that hybrid's."], "members": [{"member": "H₂O", "note": "Its own record lists a doubt.", "r²SCAN+rVV10": 0.83, "HSE06-D3(BJ)": 1.13, "rev-vdW-DF2": 0.83, "RPBE": 1.78, "ωB97M-V on a cluster": 1.23}, {"member": "none", "note": "Its own record lists a doubt.", "r²SCAN+rVV10": 1.12, "HSE06-D3(BJ)": 1.31, "rev-vdW-DF2": 1.11, "RPBE": 1.58, "ωB97M-V on a cluster": 1.33}], "agreement": {"margin": 0.03, "all methods but RPBE and ωB97M-V on a cluster": {"on_each_member's_sign": {"agree": 2, "disagree": 0}, "on_each_pair's_order": {"agree": 1, "disagree": 0}}, "all methods": {"on_each_member's_sign": {"agree": 2, "disagree": 0}, "on_each_pair's_order": {"agree": 0, "disagree": 1}}, "HSE06-D3(BJ) against r²SCAN+rVV10": {"on_each_member's_sign": {"agree": 2, "disagree": 0}, "on_each_pair's_order": {"agree": 1, "disagree": 0}, "mean_difference": 0.245, "mean_absolute_difference_as_percent_of_the_mean_size": 25.1, "mean_absolute_difference_in_changes_between_members_as_percent_of_their_mean_size": 37.9}, "rev-vdW-DF2 against r²SCAN+rVV10": {"on_each_member's_sign": {"agree": 2, "disagree": 0}, "on_each_pair's_order": {"agree": 1, "disagree": 0}, "mean_difference": -0.005, "mean_absolute_difference_as_percent_of_the_mean_size": 0.5, "mean_absolute_difference_in_changes_between_members_as_percent_of_their_mean_size": 3.4}, "RPBE against r²SCAN+rVV10": {"on_each_member's_sign": {"agree": 2, "disagree": 0}, "on_each_pair's_order": {"agree": 0, "disagree": 1}, "mean_difference": 0.705, "mean_absolute_difference_as_percent_of_the_mean_size": 72.3, "mean_absolute_difference_in_changes_between_members_as_percent_of_their_mean_size": 169.0}, "ωB97M-V on a cluster against r²SCAN+rVV10": {"on_each_member's_sign": {"agree": 2, "disagree": 0}, "on_each_pair's_order": {"agree": 1, "disagree": 0}, "mean_difference": 0.305, "mean_absolute_difference_as_percent_of_the_mean_size": 31.3, "mean_absolute_difference_in_changes_between_members_as_percent_of_their_mean_size": 65.5}}}, {"quantity": "the adsorption energy, in eV", "methods_and_checks": ["Plane-wave PAW DFT on slabs in VASP 6.6.1, with no zero-point terms. A learned potential proposed the structures, r²SCAN+rVV10 converged them, and any other method is a single point on those. Where 17 saddles from the same search were set against experiments, mostly for small molecules on silicon and metals, r²SCAN+rVV10's energy from the gas was off by 0.38 eV on average (70% of their mean size), and too low in 16. Against seven measured activation energies of eliminations from silanes, halodisilanes and germanes in the gas, r²SCAN+rVV10 with zero-point terms was off by 0.18 eV on average (8%), and missed our mark on the changes between like reactions (0.28 eV off, or about 100% of their mean size). On those molecules ωB97M-V (7%) and CCSD(T) (5%) met our marks. The highest step of one atom's removal didn't predict the measured activation energies of eight whole etches of Si and SiO₂, and missed our mark. Three of those, all by halogens or their atoms, had a stage for which no path to a stable product was found, and the other five were off by 0.8 eV on average (about 80%). These checks, and any counts of repeated searches, are from calculations in our DFT code, another code. The quickest 26 of 28 steps that were searched afresh in both codes had the same sort of outcome, though in one a search found only a part of the path. Their r²SCAN+rVV10 barriers and other energies differed by a mean 0.018 eV (under 2%), and by at most 0.05 eV but for two reaction energies (0.13 and 0.28 eV), whose searches probably found different products. The other 2 weren't compared. RPBE has no dispersion term, so can put a state that dispersion binds, as it does a large adsorbed molecule, far too high. The methods' agreement is therefore also counted without it. A value “on a cluster” is a hybrid's on the slab, corrected to the named method on a cluster that is cut from it, and so isn't independent of that hybrid's."], "members": [{"member": "H₂O", "note": "Its own record lists a doubt.", "r²SCAN+rVV10": -1.03, "HSE06-D3(BJ)": -0.91, "rev-vdW-DF2": -0.91, "RPBE": -0.1, "ωB97M-V on a cluster": -0.93}, {"member": "none", "note": "Its own record lists a doubt.", "r²SCAN+rVV10": -0.49, "HSE06-D3(BJ)": -0.45, "rev-vdW-DF2": -0.44, "RPBE": -0.03, "ωB97M-V on a cluster": -0.47}], "agreement": {"margin": 0.03, "all methods but RPBE and ωB97M-V on a cluster": {"on_each_member's_sign": {"agree": 2, "disagree": 0}, "on_each_pair's_order": {"agree": 1, "disagree": 0}}, "all methods": {"on_each_member's_sign": {"agree": 1, "disagree": 0, "too_close_to_tell": 1}, "on_each_pair's_order": {"agree": 1, "disagree": 0}}, "HSE06-D3(BJ) against r²SCAN+rVV10": {"on_each_member's_sign": {"agree": 2, "disagree": 0}, "on_each_pair's_order": {"agree": 1, "disagree": 0}, "mean_difference": 0.08, "mean_absolute_difference_as_percent_of_the_mean_size": 10.5, "mean_absolute_difference_in_changes_between_members_as_percent_of_their_mean_size": 14.8}, "rev-vdW-DF2 against r²SCAN+rVV10": {"on_each_member's_sign": {"agree": 2, "disagree": 0}, "on_each_pair's_order": {"agree": 1, "disagree": 0}, "mean_difference": 0.085, "mean_absolute_difference_as_percent_of_the_mean_size": 11.2, "mean_absolute_difference_in_changes_between_members_as_percent_of_their_mean_size": 13.0}, "RPBE against r²SCAN+rVV10": {"on_each_member's_sign": {"agree": 1, "disagree": 0, "too_close_to_tell": 1}, "on_each_pair's_order": {"agree": 1, "disagree": 0}, "mean_difference": 0.695, "mean_absolute_difference_as_percent_of_the_mean_size": 91.4, "mean_absolute_difference_in_changes_between_members_as_percent_of_their_mean_size": 87.0}, "ωB97M-V on a cluster against r²SCAN+rVV10": {"on_each_member's_sign": {"agree": 2, "disagree": 0}, "on_each_pair's_order": {"agree": 1, "disagree": 0}, "mean_difference": 0.06, "mean_absolute_difference_as_percent_of_the_mean_size": 7.9, "mean_absolute_difference_in_changes_between_members_as_percent_of_their_mean_size": 14.8}}}, {"quantity": "the reaction energy, in eV", "methods_and_checks": ["Plane-wave PAW DFT on slabs in VASP 6.6.1, with no zero-point terms. A learned potential proposed the structures, r²SCAN+rVV10 converged them, and any other method is a single point on those. Where 17 saddles from the same search were set against experiments, mostly for small molecules on silicon and metals, r²SCAN+rVV10's energy from the gas was off by 0.38 eV on average (70% of their mean size), and too low in 16. Against seven measured activation energies of eliminations from silanes, halodisilanes and germanes in the gas, r²SCAN+rVV10 with zero-point terms was off by 0.18 eV on average (8%), and missed our mark on the changes between like reactions (0.28 eV off, or about 100% of their mean size). On those molecules ωB97M-V (7%) and CCSD(T) (5%) met our marks. The highest step of one atom's removal didn't predict the measured activation energies of eight whole etches of Si and SiO₂, and missed our mark. Three of those, all by halogens or their atoms, had a stage for which no path to a stable product was found, and the other five were off by 0.8 eV on average (about 80%). These checks, and any counts of repeated searches, are from calculations in our DFT code, another code. The quickest 26 of 28 steps that were searched afresh in both codes had the same sort of outcome, though in one a search found only a part of the path. Their r²SCAN+rVV10 barriers and other energies differed by a mean 0.018 eV (under 2%), and by at most 0.05 eV but for two reaction energies (0.13 and 0.28 eV), whose searches probably found different products. The other 2 weren't compared. RPBE has no dispersion term, so can put a state that dispersion binds, as it does a large adsorbed molecule, far too high. The methods' agreement is therefore also counted without it. A value “on a cluster” is a hybrid's on the slab, corrected to the named method on a cluster that is cut from it, and so isn't independent of that hybrid's. A relay comes back unchanged, so it can't change this energy. Any differences here only show which forms of the surface and the product each case's search found."], "members": [{"member": "H₂O", "note": "Its own record lists a doubt.", "r²SCAN+rVV10": 0.34, "HSE06-D3(BJ)": 0.5, "rev-vdW-DF2": 0.37, "RPBE": 0.78, "ωB97M-V on a cluster": 0.38}, {"member": "none", "note": "Its own record lists a doubt.", "r²SCAN+rVV10": 0.34, "HSE06-D3(BJ)": 0.5, "rev-vdW-DF2": 0.37, "RPBE": 0.79, "ωB97M-V on a cluster": 0.38}], "agreement": {"margin": 0.03, "all methods but RPBE and ωB97M-V on a cluster": {"on_each_member's_sign": {"agree": 2, "disagree": 0}, "on_each_pair's_order": {"agree": 0, "disagree": 0, "too_close_to_tell": 1}}, "all methods": {"on_each_member's_sign": {"agree": 2, "disagree": 0}, "on_each_pair's_order": {"agree": 0, "disagree": 0, "too_close_to_tell": 1}}, "HSE06-D3(BJ) against r²SCAN+rVV10": {"on_each_member's_sign": {"agree": 2, "disagree": 0}, "on_each_pair's_order": {"agree": 0, "disagree": 0, "too_close_to_tell": 1}, "mean_difference": 0.16, "mean_absolute_difference_as_percent_of_the_mean_size": 47.1, "mean_absolute_difference_in_changes_between_members_as_percent_of_their_mean_size": null}, "rev-vdW-DF2 against r²SCAN+rVV10": {"on_each_member's_sign": {"agree": 2, "disagree": 0}, "on_each_pair's_order": {"agree": 0, "disagree": 0, "too_close_to_tell": 1}, "mean_difference": 0.03, "mean_absolute_difference_as_percent_of_the_mean_size": 8.8, "mean_absolute_difference_in_changes_between_members_as_percent_of_their_mean_size": null}, "RPBE against r²SCAN+rVV10": {"on_each_member's_sign": {"agree": 2, "disagree": 0}, "on_each_pair's_order": {"agree": 0, "disagree": 0, "too_close_to_tell": 1}, "mean_difference": 0.445, "mean_absolute_difference_as_percent_of_the_mean_size": 130.9, "mean_absolute_difference_in_changes_between_members_as_percent_of_their_mean_size": null}, "ωB97M-V on a cluster against r²SCAN+rVV10": {"on_each_member's_sign": {"agree": 2, "disagree": 0}, "on_each_pair's_order": {"agree": 0, "disagree": 0, "too_close_to_tell": 1}, "mean_difference": 0.04, "mean_absolute_difference_as_percent_of_the_mean_size": 11.8, "mean_absolute_difference_in_changes_between_members_as_percent_of_their_mean_size": null}}}]}